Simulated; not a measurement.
{"formula": "Pd6Cu5Sb", "space_group": "Cmmm", "property": "electric field gradients and quadrupole couplings", "method": {"name": "r²SCAN", "program": "our DFT code", "known_error": "In our tests on 74 crystals, 83 quadrupole couplings of various elements lay typically 10% from the measured ones, and within 25% four times in five, though small ones can be far off."}, "notes": ["The gradients are for atoms at rest. Vzz is the tensor's principal value of largest size. A coupling is the size of eQVzz/h, for the isotope's tabulated quadrupole moment Q (Stone, IAEA, INDC(NDS)-0833, 2021). A site's number counts its element's sites in the structure's order.", "Spin–orbit coupling is left out, which can move the gradients at and beside Sb. In our tests it moved some heavy elements' by next to nothing, and Bi's in Bi₂Se₃ by over half."], "caution": "Some of these results are doubtful; see the notes after them.", "structure": {"cell": {"a": 4.091, "b": 12.208, "c": 6.701}, "sites": [["Pd", "4k", 0, 0, 0.2425], ["Pd", "8n", 0, 0.3327, 0.2431], ["Cu", "2b", 0.5, 0, 0], ["Cu", "4i", 0, 0.1678, 0], ["Cu", "4j", 0, 0.1754, 0.5], ["Sb", "2c", 0.5, 0, 0.5]], "relaxed_in": "r²SCAN", "starting_structure": "a calculated one from the Open Quantum Materials Database"}, "values": {"sites": {"Pd1": {"Vzz_1e21_V_per_m2": -4.54, "asymmetry": 0.79, "isotope": "105Pd", "quadrupole_coupling_size_MHz": 72.4, "highest_NQR_line_MHz": 19.8}, "Pd2": {"Vzz_1e21_V_per_m2": 4.47, "asymmetry": 0.42, "isotope": "105Pd", "quadrupole_coupling_size_MHz": 71.4, "highest_NQR_line_MHz": 20.7}, "Cu1": {"Vzz_1e21_V_per_m2": -1.17, "asymmetry": 0.99, "isotope": "63Cu", "quadrupole_coupling_size_MHz": 6.24, "highest_NQR_line_MHz": 3.59}, "Cu2": {"Vzz_1e21_V_per_m2": 0.62, "asymmetry": 0.15, "Vzz_axis": "along b", "isotope": "63Cu", "quadrupole_coupling_size_MHz": 3.29, "highest_NQR_line_MHz": 1.65}, "Cu3": {"Vzz_1e21_V_per_m2": -1.56, "asymmetry": 0.3, "Vzz_axis": "along c", "isotope": "63Cu", "quadrupole_coupling_size_MHz": 8.29, "highest_NQR_line_MHz": 4.21}, "Sb": {"Vzz_1e21_V_per_m2": -7.05, "asymmetry": 0.11, "isotope": "121Sb", "quadrupole_coupling_size_MHz": 92.5, "highest_NQR_line_MHz": 27.7}}}, "ground_state": {"method": "r²SCAN", "program": "our DFT code", "energy_above_hull_meV_per_atom": 0, "magnetic_order": "none"}, "notes_on_the_results": {"notes": ["At Cu1, a coarser mesh of k-points changes the gradient by 7%.", "At Cu2, a coarser mesh of k-points changes the gradient by 16%.", "By Löwdin's projections, Cu1's d orbitals hold 9.78 electrons, and dxy + dx²−y² − (dxz + dyz)/2 − dz² is −0.02, with z along the axis of Vzz; Cu2's d orbitals hold 9.78 electrons, and dxy + dx²−y² − (dxz + dyz)/2 − dz² is +0.01, with z along the axis of Vzz; Cu3's d orbitals hold 9.79 electrons, and dxy + dx²−y² − (dxz + dyz)/2 − dz² is 0.00, with z along the axis of Vzz. These counts move charge from anions to cations, so they compare only between sites with like neighbours, and to about 0.03 electron. A positive imbalance makes Vzz more positive, but uneven p orbitals, which aren't counted, often outweigh it.", "The gradient at Pd1 and Pd2 is what is left of large parts that cancel. In our repeats of gradients over 0.3 × 10²¹ V/m² that passed our other checks, our DFT code's and VASP's sizes differed by over a quarter at 3 of 36 sites of Pd and 12 of 55 of Pt.", "At Pd1, Pd2 and Sb, a coarser mesh of k-points may change the gradient by up to a quarter, or by 0.04 × 10²¹ V/m² where it is small.", "Where the asymmetry is near 1, Vzz's sign and axis say little."]}, "run_times": {"this_property": ["Our DFT code, r²SCAN single point with electric field gradients (12 atoms, 1,120 k-points): 28 s on 16 vCPUs (AMD EPYC).", "Our DFT code, r²SCAN single point with electric field gradients (12 atoms, 480 k-points): 55 s on 4 vCPUs (AMD EPYC).", "Our DFT code, r²SCAN single point (12 atoms, 480 k-points): 67 s on 4 vCPUs (AMD EPYC).", "Together these used 16 vCPU-minutes."]}}